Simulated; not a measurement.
{"formula": "KI", "space_group": "Fm-3m", "property": "relaxed structure and ground state", "method": {"name": "LDA", "program": "dft", "in_general": "The crystal is relaxed with density functional theory in a plane-wave PAW code, using LDA, the local density approximation, with spin. DFT starts from a learned potential's guess (PET-MAD or PET-OMat) where that lies near the starting structure, and from the starting structure too where the guess goes far. A few collinear magnetic orders are tried wherever a moment survives, and the relaxation keeps the starting symmetry unless such an order lowers it. All this is at 0 K, for perfectly ordered crystals, without zero-point energy, spin–orbit coupling, a Hubbard U or long-range dispersion forces.", "caveats": ["Spin–orbit coupling, which is left out, may narrow this gap. In our tests on 207 iodides, pooled over methods from PBE and r²SCAN to hybrids and G₀W₀, it took 0.2 eV off the gap in the median, and up to 0.5.", "Its PAW files were made for PBE, and in tests two programs' LDA formation energies typically differed by 0.01 eV per atom, and by 0.02 in oxides."]}, "structure": {"cell": {"a": 6.818}, "sites": [["K", "4a", 0, 0, 0], ["I", "4b", 0.5, 0.5, 0.5]], "relaxed_in": "LDA", "starting_structure": "a measured one from the Crystallography Open Database", "before_relaxation": {"space_group": "Fm-3m", "cell": {"a": 7.049}, "sites": [["K", "4a", 0, 0, 0], ["I", "4b", 0.5, 0.5, 0.5]]}}, "values": {"volume_Å3_per_atom": 39.61, "density_g_per_cm3": 3.48, "formation_energy_eV_per_atom": -1.494, "band_gap_eV": 3.87, "least_direct_gap_eV": 3.87, "magnetic_order": "none"}, "measured": ["Measured at an unlisted temperature: a = 7.066 Å (Wyckoff, Crystal Structures, volume 1, 1963; COD 9008654). The relaxed volume is 10.2% smaller.", "The calculation began from the structure of COD 9009735 (the Crystallography Open Database).", "That cell is probably in kX units, and so 0.2% too short, which makes its volume 0.6% too small."], "notes_on_the_results": {"notes": ["Relaxed KI: space group Fm-3m, 2 atoms in the primitive cell, 39.61 Å³ per atom, 3.48 g/cm³", "Neighbours: K has 6 I at 3.41 Å [KI₆ octahedron]. I has 6 K at 3.41 Å.", "Formation energy: −1.494 eV per atom, from bcc K (space group Im-3m) and solid I₂ (space group Cmce).", "Magnetism: no moments survive from a start with parallel spins.", "Band gap (LDA): 3.87 eV, direct, at Γ. Spin–orbit coupling, which is left out, may narrow this gap. In our tests on 207 iodides, pooled over methods from PBE and r²SCAN to hybrids and G₀W₀, it took 0.2 eV off the gap in the median, and up to 0.5."]}, "run_times": {"this_calculation": ["LDA single point (2 atoms, 5×5×5 k-mesh, spin-polarised): 1 s on 4 vCPUs (Intel Xeon).", "LDA relaxation, 2 runs (2 atoms): 2 s (8×8×8 k-mesh, 3 steps) and 3 s (5×5×5 k-mesh, 6 steps) on 4 vCPUs (Intel Xeon).", "LDA single point with band energies, 2 runs (2 atoms, 5×5×5 k-mesh): 1 s (bands at 47 k-points) and 1 s (bands at 2 k-points) on 4 vCPUs (Intel Xeon).", "Together these used 32 vCPU-seconds."]}}